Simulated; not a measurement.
{"formula": "Co(C10H14N4)2(NO3)2·2H2O", "space_group": "P-1", "property": "a calculation that gave no result", "of": {"calculation": "an absorption spectrum", "settings": {"gap": "HSE06", "wavelength": 589, "thickness": 500}}, "method": {"name": "an absorption spectrum, for the crystal as relaxed in r²SCAN+rVV10", "program": "dft"}, "notes": ["The remaining notes are on the crystal's structure and ground state.", "Without a U, the gap in r²SCAN+rVV10 of a compound with moments on an open d shell can be several times too narrow.", "r²SCAN+rVV10 can choose the wrong magnetic order, or give one to a crystal that really has none."], "caution": "The crystal's structure or ground state is in some doubt; see the notes after the results.", "structure": {"cell": {"a": 8.536, "b": 8.427, "c": 9.419, "alpha": 103.2, "beta": 97.06, "gamma": 100.38}, "sites": [["Co", "1a", 0, 0, 0], ["C", "2i", 0.064, 0.6576, 0.7929], ["C", "2i", 0.1292, 0.5259, 0.8139], ["C", "2i", 0.1751, 0.7212, 0.0223], ["C", "2i", 0.2568, 0.1542, 0.2764], ["C", "2i", 0.2797, 0.4686, 0.0416], ["C", "2i", 0.3761, 0.1082, 0.087], ["C", "2i", 0.4376, 0.5513, 0.4854], ["C", "2i", 0.4634, 0.5231, 0.0696], ["C", "2i", 0.4894, 0.2628, 0.4839], ["C", "2i", 0.4951, 0.1646, 0.2093], ["O", "2i", 0.0312, 0.1885, 0.5117], ["O", "2i", 0.078, 0.0914, 0.82], ["O", "2i", 0.1659, 0.8321, 0.3642], ["O", "2i", 0.2154, 0.9207, 0.6037], ["N", "2i", 0.093, 0.7794, 0.9243], ["N", "2i", 0.1161, 0.8547, 0.4859], ["N", "2i", 0.1991, 0.5687, 0.9608], ["N", "2i", 0.2277, 0.102, 0.1302], ["N", "2i", 0.4164, 0.1925, 0.3287], ["H", "2i", 0.0005, 0.6726, 0.6922], ["H", "2i", -0.0021, 0.1308, 0.761], ["H", "2i", 0.1265, 0.0217, 0.7464], ["H", "2i", 0.1293, 0.4075, 0.7398], ["H", "2i", 0.1674, 0.1614, 0.3479], ["H", "2i", 0.2172, 0.7834, 0.1377], ["H", "2i", 0.2396, 0.339, 0.9778], ["H", "2i", 0.2337, 0.4792, 0.1458], ["H", "2i", 0.3428, 0.533, 0.5525], ["H", "2i", 0.3773, 0.508, 0.3698], ["H", "2i", 0.3872, 0.0717, 0.972], ["H", "2i", 0.3749, 0.8129, 0.7769], ["H", "2i", 0.3932, 0.2406, 0.5482], ["H", "2i", 0.4192, 0.8055, 0.4886], ["H", "2i", 0.4892, 0.5371, 0.8482], ["H", "2i", 0.4994, 0.6582, 0.1187]], "relaxed_in": "r²SCAN+rVV10", "starting_structure": "a measured one from the Crystallography Open Database"}, "ground_state": {"method": "r²SCAN+rVV10", "program": "dft", "energy_above_hull_meV_per_atom": 274, "magnetic_order": "ferromagnetic", "kind_of_order_is_decided_in_this_method": false}, "notes_on_the_results": {"notes": ["The electrons settled in another state when the spectrum was calculated.", "The remaining notes are on the crystal's structure and ground state.", "Its volume ends 6% smaller than in the measured structure from which it began. The calculation leaves out thermal and zero-point expansion.", "The magnetic order is undecided, since the lowest states are too close to rank with confidence. The spins lie 8.4 Å or more apart and hardly couple, so they would be paramagnetic at all but the lowest temperatures.", "With one of its ions in another spin state, the crystal lies lower than in the state to which the values belong."]}, "run_times": {"this_calculation": ["r²SCAN+rVV10 single point with independent-particle optics (71 atoms, 72 k-points, 282 bands, k·p interpolation between the k-points, spin-polarised): 4.2 min on 16 vCPUs (AMD EPYC).", "r²SCAN+rVV10 single point with independent-particle optics, with its SCF unconverged (71 atoms, 72 k-points, 1 k-point for the optics, 95 empty bands, spin-polarised): 12 min on 16 vCPUs (AMD EPYC).", "r²SCAN+rVV10 single point with independent-particle optics (71 atoms, 72 k-points, 1 k-point for the optics, 95 empty bands, spin-polarised): 13 min on 32 vCPUs (AMD EPYC).", "Together these used 11 vCPU-hours."]}}